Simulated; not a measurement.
{"material": "amorphous Ti₆₁Al₃₉ oxide", "nominal_atomic_percent": {"Al": 13.9, "O": 64.35, "Ti": 21.75}, "how_its_cells_were_made": "The learned potential PET-MAD-S 1.6 cooled 6 melts of about 101 atoms (starting temperature 2800 to 3400 K) at 61 to 75 K/ps, with its pressure corrected to DFT's, to 45% of their starting temperature, and then to 300 K in a few ps. VASP, in r²SCAN+rVV10 without spin, then relaxed each glass's atoms and volume at 0 K. Springs kept the hot anions from pairing. So fast a quench leaves more disorder than a real glass has, and the composition may really crystallise or unmix.", "cell": "Number 4 of 6. One cell's values scatter about the glass's.", "atoms_in_the_cell": {"Al": 14, "O": 65, "Ti": 22}, "structure": {"method": "A learned potential's quench, last relaxed in r²SCAN+rVV10 by our DFT code.", "cubic_cell_side_angstrom": 10.273, "positions_angstrom": {"Al": [[7.15, 4.73, 8.92], [6.02, 6.71, 0.42], [5.92, 10.15, 8.08], [3.56, 1.53, 0.97], [3.65, 2.23, 5.64], [6.34, 2.74, 7.02], [1.36, 8.49, 1.37], [6.85, 7.55, 5.23], [3.98, 8.44, 1.93], [4.54, 5.03, 7.2], [3.01, 9.17, 9.49], [10.13, 9.39, 9.0], [4.13, 4.36, 0.83], [2.58, 9.79, 4.37]], "O": [[4.34, 2.87, 10.1], [2.34, 7.87, 8.1], [9.09, 8.05, 9.9], [2.9, 7.75, 0.46], [6.7, 1.33, 4.08], [0.55, 0.56, 7.98], [5.19, 9.51, 2.96], [7.51, 9.1, 4.63], [7.14, 6.68, 1.73], [6.09, 0.61, 9.7], [5.43, 8.51, 5.8], [9.26, 0.48, 9.82], [2.68, 1.95, 2.44], [2.32, 5.35, 3.99], [0.21, 8.65, 5.0], [7.59, 3.21, 5.81], [6.53, 6.08, 4.31], [4.53, 3.1, 7.12], [7.17, 2.82, 8.62], [10.21, 3.61, 10.0], [2.32, 1.68, 9.86], [7.31, 3.73, 3.14], [2.77, 1.42, 7.03], [4.22, 6.97, 2.91], [2.66, 8.57, 5.67], [7.77, 1.92, 1.2], [9.06, 5.37, 1.46], [8.84, 7.32, 3.3], [8.74, 5.2, 8.23], [2.44, 9.05, 2.75], [5.41, 8.33, 0.69], [10.14, 2.75, 4.55], [9.24, 0.71, 3.36], [1.12, 2.88, 8.05], [1.03, 6.1, 6.13], [0.96, 5.96, 9.25], [4.41, 6.62, 8.15], [9.92, 8.25, 7.64], [4.68, 4.28, 2.46], [2.07, 3.2, 5.48], [3.79, 10.09, 0.65], [0.35, 1.53, 1.33], [1.39, 0.79, 4.67], [4.0, 0.61, 4.8], [0.76, 3.9, 2.66], [6.95, 6.51, 9.25], [7.91, 6.82, 6.43], [1.3, 9.44, 10.06], [4.19, 6.05, 5.79], [7.62, 9.48, 1.58], [4.54, 5.86, 0.12], [10.02, 4.08, 6.55], [6.31, 4.73, 7.31], [4.77, 3.28, 4.69], [6.06, 0.97, 6.71], [9.26, 1.01, 6.11], [7.19, 8.95, 8.02], [3.04, 4.62, 8.24], [4.31, 9.37, 8.2], [0.66, 6.83, 1.49], [6.52, 4.28, 0.26], [9.17, 5.17, 4.53], [5.3, 1.67, 1.72], [2.43, 4.79, 0.6], [10.03, 9.08, 1.97]], "Ti": [[8.54, 1.85, 4.78], [7.83, 5.5, 3.09], [0.81, 1.69, 6.31], [5.96, 10.02, 1.15], [8.37, 4.9, 6.18], [2.88, 6.26, 9.41], [5.75, 10.14, 4.63], [3.99, 7.9, 6.88], [0.98, 2.02, 3.0], [8.93, 0.57, 1.4], [9.24, 9.02, 3.82], [6.46, 2.46, 0.05], [0.22, 4.58, 8.39], [1.03, 7.81, 6.47], [0.61, 4.94, 1.15], [3.02, 2.71, 8.38], [8.15, 7.52, 8.22], [4.11, 5.56, 3.93], [9.0, 7.34, 1.37], [5.74, 2.86, 3.22], [0.89, 4.57, 4.83], [0.49, 1.72, 9.58]]}}, "density": {"method": "The volume that VASP's r²SCAN+rVV10 gave after the learned potential's quench.", "known_error": "It was 4% from the measured density (root mean square) in 45 oxide glasses and dense films.", "g_per_cm3": 3.78}, "thermal_conductivity": {"method": "Calculated by the harmonic theory of Allen and Feldman, in r²SCAN+rVV10 without spin, by our plane-wave PAW DFT code. That relaxed the cell's atoms again at its volume, to 0.003 eV/Å, and found its force constants by perturbation theory, at 500 eV and Γ. They were interpolated to 4×4×4 wavevectors, with the long-ranged forces of the Born charges. A mode's diffusivity sums its couplings to the others by the heat flux, and we gave that sum's delta function a Gaussian's standard deviation of 1.3 meV, which is four spacings of the lower half of the modes. The modes have Bose–Einstein statistics, and the structure is frozen at every temperature. Anharmonicity, the long free paths of sound waves, any electrons' heat and a film's interfaces are left out.", "known_error": "It usually reads low, and it failed its check on films. For about 55 bulk oxide glasses at room temperature, it gave a median 0.8 of the measured value, and 0.65 to 1.1 for eight in ten. About a quarter of those were measured as diffusivities, which we multiplied by our own heat capacities. For 19 oxide and nitride films the median was 0.8 too, but that range was 0.5 to 1.6, and it predicted the changes between one laboratory's films no better than assuming none. In–Zn and In–Ga–Zn oxides read 0.45 to 0.75, and no oxide of Hf or Zr could be checked. Other temperatures are nearly unchecked, and the cold values can be much lower still, as Si₃N₄'s was at 100 K.", "cautions": ["Some of these results are doubtful; see the notes after them."], "at_300_k_w_per_m_k": 1.38, "along_x_y_and_z_at_300_k_w_per_m_k": [1.38, 1.42, 1.33], "by_temperature_w_per_m_k": {"100 K": 0.555, "150 K": 0.859, "200 K": 1.09, "250 K": 1.26, "300 K": 1.38, "400 K": 1.53, "500 K": 1.62, "600 K": 1.67}, "notes_on_the_results": {"cautions": ["In this cell, some interpolated modes away from Γ are imaginary, and are left out."]}}, "dielectric_response": {"method": "Perturbation theory in r²SCAN+rVV10 by our DFT code, on a shifted 2×2×2 mesh, with the ions' part from the harmonic modes at Γ. One soft mode can dominate that part in a cell.", "known_error": "These weren't themselves checked against measurements. In 356 oxide cells both constants were a median 2% above those of a method in VASP, whose static constant erred by about 25% against measured oxides. That one was 1.6 to 1.8 times too high for five of nine films with much La or Zr, and only 0.4 to 0.6 of the four highest measured constants, those of Nb₂O₅, SrTa₂O₆, LaLuO₃ and a bismuth borate.", "electronic_dielectric_constant": 4.69, "static_dielectric_constant": 21.9, "mean_born_charges_e": {"Al": 3.25, "O": -2.35, "Ti": 4.87}}, "run_times": ["r²SCAN+rVV10 relaxation, perturbation theory with a field and Allen–Feldman sums in our DFT code (101 atoms): 425 s on 16 vCPUs (AMD EPYC)."]}